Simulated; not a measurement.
{"material": "Mg(0001) on W₂C(101) (ζ-Fe₂N structure)", "family": "metal films on conducting carbides and nitrides", "design": {"metal": "Mg(0001)", "substrate": "W2C(101)"}, "interface": "Mg(0001) on W₂C(101) (ζ-Fe₂N structure)", "metal_structure": "hcp", "model": "A clean film on a clean face, at 0 K. It is strained to a common cell with at least six of its atoms to a layer, and never to a smaller one or a multiple of that, even where the two lattices match, so it usually meets the face at many different sites. The work of adhesion is the work to part them, or twice the metal's surface energy if that is less. The contact angle follows from it by the Young–Dupré equation.", "method": "r²SCAN+rVV10 with PAW at 450 eV, in the DFT code. The learned potential PET-MAD searched for the face's reconstruction and the film's placing, and DFT relaxed the lowest that it found, with the ceramic's lower half held and the film's outer layers rigid. There is no dipole correction. Each material's crystal and surface energy, and an insulator's band edges, were calculated once beforehand, and aren't among this design's timed runs.", "check_against_measurements": {"summary": "The work of adhesion was compared with published wetting, mostly read at second hand (Samsonov 1980, Xiao 1996, Nicholas 1998, Frage 2002, and others). Nearly all is of liquid drops, whose works were divided by 0.78, the median ratio of the liquids' measured tensions to the calculated surface energies. Only six pairs on these crystals were scored, too few for a verdict. Changes between Ag, Cu, Co and Ni on TiN were 0.89 J/m² off, against 1.68 for predicting none. The one change of substrate was 2.7 J/m² off, against a single doubtful angle for Co on ZrN, so the least change is supported only for a change of metal. On TiN and TiC, Ag, Cu, Co and Sn came out 0.5 to 1.2 J/m² too high. Pairs that reacted in the laboratory or were disputed were left out, though some are allowed here, such as Co on TiC. The angle was not scored, and the height is unchecked. Those six are all on the rock salt structure. Two that were found later, Cu on Mo₂C and Ag on Ti₂SnC, were missed by 0.1 and 0.2 J/m². The second was calculated to wet fully, so its value is just twice silver's surface energy. The other structures are unchecked, as are films of Sb, Bi and compounds.", "properties": {"work of adhesion": {"bar": "missed, with an error in a change of 1.30 J/m² where at most 0.45 was allowed, on 4 independent changes where 8 were needed", "least_change_taken_as_resolved": "1.5 J/m²"}}}, "caution": "Some of these results are doubtful; see the notes after them.", "work_of_adhesion_J_per_m2": 1.33, "work_to_part_J_per_m2": 2.73, "work_to_part_before_sides_relax_J_per_m2": 3.77, "work_to_part_by_PET_MAD_J_per_m2": 2.56, "given_back_as_sides_relax_J_per_m2": {"film": 0.66, "ceramic": 0.38}, "contact_angle_degrees": 0, "metal_surface_energy_J_per_m2": 0.66, "ceramic_surface_energy_mean_of_both_faces_J_per_m2": 3.32, "first_layer_above_highest_ceramic_atom_angstrom": 1.84, "first_layer_to_nearest_ceramic_atom": {"Mg–W": {"least_angstrom": 2.84, "mean_angstrom": 2.93, "film_atoms": 15, "film_atoms_near_the_least": 15, "near_means_within_angstrom": 0.35}, "Mg–C": {"least_angstrom": 2.17, "mean_angstrom": 2.78, "film_atoms": 15, "film_atoms_near_the_least": 9, "near_means_within_angstrom": 0.35}}, "in_the_top_angstrom_of_a_cell_of_the_bare_face": "2 C and 4 W", "area_angstrom2": 127.6, "film_principal_strains": [0.0268, -0.0565], "angle_as_laid_between_film_shortest_in_plane_bond_and_face_shortest_repeat_degrees": 8.2, "k_mesh": [3, 2, 1], "crystals": ["W₂C is indexed in Pbcn, with a = 4.710 Å, b = 6.064 Å, c = 5.195 Å, as DFT relaxed it. It started from the Materials Project's entry mp-2034, which PET-MAD relaxed first."], "structure_relaxed_by_PET_MAD": {"cell_angstrom": [[-7.013, 6.064, 0.0], [-7.013, -12.129, 0.0], [0.0, 0.0, 30.186]], "elements": ["W", "W", "W", "W", "W", "W", "C", "C", "C", "C", "C", "C", "W", "W", "W", "W", "W", "W", "W", "W", "W", "W", "W", "W", "C", "C", "C", "C", "C", "C", "W", "W", "W", "W", "W", "W", "W", "W", "W", "W", "W", "W", "C", "C", "C", "C", "C", "C", "W", "W", "W", "W", "W", "W", "W", "W", "W", "W", "W", "W", "C", "C", "C", "C", "C", "C", "W", "W", "W", "W", "W", "W", "W", "W", "W", "W", "W", "W", "C", "C", "C", "C", "C", "C", "W", "W", "W", "W", "W", "W", "W", "W", "W", "W", "W", "W", "C", "C", "C", "C", "C", "C", "W", "W", "W", "W", "W", "W", "Mg", "Mg", "Mg", "Mg", "Mg", "Mg", "Mg", "Mg", "Mg", "Mg", "Mg", "Mg", "Mg", "Mg", "Mg", "Mg", "Mg", "Mg", "Mg", "Mg", "Mg", "Mg", "Mg", "Mg", "Mg", "Mg", "Mg", "Mg", "Mg", "Mg", "Mg", "Mg", "Mg", "Mg", "Mg", "Mg", "Mg", "Mg", "Mg", "Mg", "Mg", "Mg", "Mg", "Mg", "Mg", "Mg", "Mg", "Mg", "Mg", "Mg", "Mg", "Mg", "Mg", "Mg", "Mg", "Mg", "Mg", "Mg", "Mg", "Mg"], "positions_angstrom": [[-6.372, -9.861, 5.741], [-6.372, 2.267, 5.741], [-6.372, -3.797, 5.741], [-6.339, -6.83, 5.764], [-6.339, 5.299, 5.764], [-6.339, -0.765, 5.764], [-8.369, -0.767, 5.712], [-8.369, -6.831, 5.712], [-1.356, -0.767, 5.712], [-4.879, -8.351, 5.5], [-4.879, 3.778, 5.5], [-4.879, -2.286, 5.5], [-10.357, -0.906, 6.175], [-10.357, -6.97, 6.175], [-3.344, -0.906, 6.175], [-10.374, -3.673, 6.168], [-3.362, 2.391, 6.168], [-3.362, -3.673, 6.168], [-8.213, -2.298, 7.194], [-8.213, -8.362, 7.194], [-8.213, 3.766, 7.194], [-8.21, -5.322, 7.227], [-1.197, 0.742, 7.227], [-8.21, 0.742, 7.227], [-10.305, -5.315, 7.456], [-3.292, 0.749, 7.456], [-3.292, -5.315, 7.456], [-8.389, -9.886, 5.686], [-8.389, 2.243, 5.686], [-8.389, -3.821, 5.686], [-12.389, -5.303, 7.699], [-5.376, 0.762, 7.699], [-5.376, -5.303, 7.699], [-5.358, -8.379, 7.8], [-5.358, 3.75, 7.8], [-5.358, -2.315, 7.8], [-10.128, -3.803, 8.934], [-3.115, 2.262, 8.934], [-3.115, -3.803, 8.934], [-10.125, -0.756, 8.939], [-10.125, -6.82, 8.939], [-3.112, -0.756, 8.939], [-8.67, -2.296, 9.224], [-8.67, -8.361, 9.224], [-1.658, -2.296, 9.224], [-5.175, -6.798, 9.216], [-12.188, -6.798, 9.216], [-5.175, -0.734, 9.216], [-7.24, -0.745, 9.477], [-7.24, -6.809, 9.477], [-7.24, 5.319, 9.477], [-7.198, -3.777, 9.523], [-7.198, -9.842, 9.523], [-7.198, 2.287, 9.523], [-5.065, -8.369, 10.659], [-5.055, 3.754, 10.644], [-5.059, -2.309, 10.653], [-12.012, -5.332, 10.724], [-4.995, 0.724, 10.73], [-5.001, -5.336, 10.734], [-7.101, -5.333, 10.958], [-7.099, -11.391, 10.955], [-7.096, 0.725, 10.952], [-10.613, -3.772, 11.016], [-3.593, 2.288, 11.015], [-3.594, -3.774, 11.016], [-9.192, -5.313, 11.258], [-2.178, 0.747, 11.258], [-9.189, 0.748, 11.252], [-9.136, -2.29, 11.284], [-9.131, -8.351, 11.287], [-2.118, -2.291, 11.291], [-7.012, -9.827, 12.381], [-6.99, 2.279, 12.367], [-6.99, -3.78, 12.388], [-6.955, -6.797, 12.49], [-6.942, 5.339, 12.481], [-6.938, -0.747, 12.483], [-9.033, -0.755, 12.745], [-9.039, -6.816, 12.763], [-2.015, -0.754, 12.759], [-5.538, -8.349, 12.734], [-5.519, 3.771, 12.696], [-5.52, -2.294, 12.727], [-4.121, -6.796, 12.946], [-11.132, -6.788, 12.93], [-4.111, -0.737, 12.949], [-11.065, -3.746, 13.084], [-4.034, 2.294, 13.086], [-4.033, -3.756, 13.086], [-8.842, -2.375, 14.091], [-8.893, -8.436, 14.114], [-1.795, -2.358, 14.117], [-8.949, -5.263, 14.173], [-1.919, 0.792, 14.184], [-8.908, 0.787, 14.155], [-7.432, -3.845, 14.538], [-7.455, -9.901, 14.538], [-7.419, 2.205, 14.524], [-10.982, -5.35, 14.511], [-3.947, 0.726, 14.541], [-3.94, -5.335, 14.509], [-13.017, -5.354, 14.573], [-5.978, 0.691, 14.594], [-5.98, -5.343, 14.646], [-6.096, -8.361, 14.73], [-6.042, 3.744, 14.662], [-6.035, -2.322, 14.734], [-10.914, -3.874, 16.08], [-12.707, -2.253, 17.515], [-10.965, -6.956, 16.043], [-14.522, -9.833, 16.735], [-15.043, -0.732, 16.464], [-14.987, -3.855, 16.697], [-14.629, -6.83, 16.518], [-17.63, -9.844, 16.031], [-17.671, -13.066, 15.904], [-18.032, -3.809, 16.151], [-17.609, -6.887, 16.009], [-19.561, -8.298, 17.497], [-19.646, -11.405, 17.486], [-21.808, -6.735, 16.475], [-22.05, -9.748, 16.696], [-10.219, -2.983, 19.194], [-12.427, -0.883, 19.887], [-12.997, -4.375, 19.49], [-13.486, -7.5, 19.406], [-14.851, 1.078, 19.511], [-15.239, -2.172, 19.414], [-15.836, -5.411, 19.265], [-16.39, -8.519, 18.906], [-16.788, -11.783, 18.88], [-10.598, -6.235, 19.252], [-18.113, -3.338, 19.366], [-18.622, -6.475, 19.555], [-18.99, -9.814, 19.824], [-14.007, -10.652, 19.562], [-21.524, -7.769, 19.575], [-9.759, -4.661, 22.124], [-12.097, -2.64, 22.124], [-12.564, -5.874, 22.124], [-13.032, -9.108, 22.124], [-14.434, -0.618, 22.124], [-14.902, -3.853, 22.124], [-15.369, -7.087, 22.124], [-15.837, -10.321, 22.124], [-16.304, -13.556, 22.124], [-17.24, -1.831, 22.124], [-17.707, -5.066, 22.124], [-18.174, -8.3, 22.124], [-18.642, -11.534, 22.124], [-20.512, -6.278, 22.124], [-20.98, -9.513, 22.124], [-10.383, -2.909, 24.686], [-12.72, -0.888, 24.686], [-13.188, -4.122, 24.686], [-13.655, -7.357, 24.686], [-15.058, 1.134, 24.686], [-15.525, -2.101, 24.686], [-15.993, -5.335, 24.686], [-16.46, -8.57, 24.686], [-16.928, -11.804, 24.686], [-10.85, -6.144, 24.686], [-18.33, -3.314, 24.686], [-18.798, -6.548, 24.686], [-19.265, -9.782, 24.686], [-14.123, -10.591, 24.686], [-21.603, -7.761, 24.686]]}, "structure_relaxed_by_DFT": {"cell_angstrom": [[-7.013, 6.064, 0.0], [-7.013, -12.129, 0.0], [0.0, 0.0, 30.186]], "elements": ["W", "W", "W", "W", "W", "W", "C", "C", "C", "C", "C", "C", "W", "W", "W", "W", "W", "W", "W", "W", "W", "W", "W", "W", "C", "C", "C", "C", "C", "C", "W", "W", "W", "W", "W", "W", "W", "W", "W", "W", "W", "W", "C", "C", "C", "C", "C", "C", "W", "W", "W", "W", "W", "W", "W", "W", "W", "W", "W", "W", "C", "C", "C", "C", "C", "C", "W", "W", "W", "W", "W", "W", "W", "W", "W", "W", "W", "W", "C", "C", "C", "C", "C", "C", "W", "W", "W", "W", "W", "W", "W", "W", "W", "W", "W", "W", "C", "C", "C", "C", "C", "C", "W", "W", "W", "W", "W", "W", "Mg", "Mg", "Mg", "Mg", "Mg", "Mg", "Mg", "Mg", "Mg", "Mg", "Mg", "Mg", "Mg", "Mg", "Mg", "Mg", "Mg", "Mg", "Mg", "Mg", "Mg", "Mg", "Mg", "Mg", "Mg", "Mg", "Mg", "Mg", "Mg", "Mg", "Mg", "Mg", "Mg", "Mg", "Mg", "Mg", "Mg", "Mg", "Mg", "Mg", "Mg", "Mg", "Mg", "Mg", "Mg", "Mg", "Mg", "Mg", "Mg", "Mg", "Mg", "Mg", "Mg", "Mg", "Mg", "Mg", "Mg", "Mg", "Mg", "Mg"], "positions_angstrom": [[-6.372, -9.861, 5.741], [-6.372, 2.267, 5.741], [-6.372, -3.797, 5.741], [-6.339, -6.83, 5.764], [-6.339, 5.299, 5.764], [-6.339, -0.765, 5.764], [-8.369, -0.767, 5.712], [-8.369, -6.831, 5.712], [-1.356, -0.767, 5.712], [-4.879, -8.351, 5.5], [-4.879, 3.778, 5.5], [-4.879, -2.286, 5.5], [-10.357, -0.906, 6.175], [-10.357, -6.97, 6.175], [-3.344, -0.906, 6.175], [-10.374, -3.673, 6.168], [-3.362, 2.391, 6.168], [-3.362, -3.673, 6.168], [-8.213, -2.298, 7.194], [-8.213, -8.362, 7.194], [-8.213, 3.766, 7.194], [-8.21, -5.322, 7.227], [-1.197, 0.742, 7.227], [-8.21, 0.742, 7.227], [-10.305, -5.315, 7.456], [-3.292, 0.749, 7.456], [-3.292, -5.315, 7.456], [-8.389, -9.886, 5.686], [-8.389, 2.243, 5.686], [-8.389, -3.821, 5.686], [-12.389, -5.303, 7.699], [-5.376, 0.762, 7.699], [-5.376, -5.303, 7.699], [-5.358, -8.379, 7.8], [-5.358, 3.75, 7.8], [-5.358, -2.315, 7.8], [-10.128, -3.803, 8.934], [-3.115, 2.262, 8.934], [-3.115, -3.803, 8.934], [-10.125, -0.756, 8.939], [-10.125, -6.82, 8.939], [-3.112, -0.756, 8.939], [-8.67, -2.296, 9.224], [-8.67, -8.361, 9.224], [-1.658, -2.296, 9.224], [-5.175, -6.798, 9.216], [-12.188, -6.798, 9.216], [-5.175, -0.734, 9.216], [-7.24, -0.745, 9.477], [-7.24, -6.809, 9.477], [-7.24, 5.319, 9.477], [-7.198, -3.777, 9.523], [-7.198, -9.842, 9.523], [-7.198, 2.287, 9.523], [-5.049, -8.368, 10.654], [-5.038, 3.758, 10.641], [-5.044, -2.304, 10.656], [-12.008, -5.328, 10.723], [-4.991, 0.727, 10.726], [-4.995, -5.333, 10.73], [-7.091, -5.322, 10.954], [-7.089, -11.383, 10.949], [-7.086, 0.735, 10.95], [-10.6, -3.775, 11.022], [-3.581, 2.287, 11.018], [-3.583, -3.777, 11.022], [-9.18, -5.311, 11.245], [-2.167, 0.752, 11.249], [-9.174, 0.749, 11.237], [-9.145, -2.275, 11.28], [-9.142, -8.336, 11.284], [-2.131, -2.274, 11.283], [-7.02, -9.812, 12.374], [-7.005, 2.304, 12.362], [-6.995, -3.763, 12.385], [-6.97, -6.778, 12.475], [-6.958, 5.352, 12.468], [-6.951, -0.72, 12.478], [-9.031, -0.734, 12.726], [-9.04, -6.793, 12.745], [-2.019, -0.73, 12.738], [-5.545, -8.33, 12.7], [-5.531, 3.792, 12.667], [-5.528, -2.27, 12.704], [-4.121, -6.757, 12.929], [-11.136, -6.752, 12.921], [-4.118, -0.694, 12.936], [-11.067, -3.723, 13.072], [-4.046, 2.325, 13.068], [-4.035, -3.726, 13.072], [-8.864, -2.361, 14.067], [-8.92, -8.407, 14.104], [-1.824, -2.331, 14.1], [-8.948, -5.239, 14.144], [-1.918, 0.804, 14.159], [-8.913, 0.81, 14.126], [-7.413, -3.818, 14.516], [-7.454, -9.862, 14.504], [-7.419, 2.248, 14.504], [-10.971, -5.349, 14.508], [-3.938, 0.736, 14.53], [-3.929, -5.329, 14.488], [-13.006, -5.319, 14.522], [-5.972, 0.729, 14.547], [-5.968, -5.343, 14.59], [-6.079, -8.35, 14.683], [-6.023, 3.752, 14.628], [-6.013, -2.317, 14.698], [-10.9, -3.855, 16.079], [-12.722, -2.221, 17.503], [-10.997, -6.925, 16.094], [-14.457, -9.795, 16.743], [-15.034, -0.706, 16.427], [-14.967, -3.828, 16.67], [-14.601, -6.798, 16.467], [-17.6, -9.841, 16.048], [-17.654, -13.047, 15.917], [-18.012, -3.796, 16.157], [-17.591, -6.876, 16.012], [-19.562, -8.245, 17.492], [-19.666, -11.367, 17.448], [-21.778, -6.703, 16.414], [-22.041, -9.702, 16.672], [-10.228, -2.966, 19.246], [-12.434, -0.865, 19.882], [-12.995, -4.348, 19.505], [-13.455, -7.485, 19.399], [-14.85, 1.092, 19.508], [-15.248, -2.153, 19.425], [-15.832, -5.399, 19.294], [-16.355, -8.522, 19.02], [-16.794, -11.762, 18.892], [-10.598, -6.214, 19.299], [-18.114, -3.337, 19.412], [-18.615, -6.477, 19.58], [-19.0, -9.8, 19.815], [-13.985, -10.654, 19.575], [-21.518, -7.76, 19.582], [-9.741, -4.663, 22.116], [-12.079, -2.642, 22.116], [-12.546, -5.876, 22.116], [-13.014, -9.111, 22.116], [-14.416, -0.62, 22.116], [-14.884, -3.855, 22.116], [-15.351, -7.089, 22.116], [-15.819, -10.324, 22.116], [-16.286, -13.558, 22.116], [-17.222, -1.833, 22.116], [-17.689, -5.068, 22.116], [-18.156, -8.302, 22.116], [-18.624, -11.536, 22.116], [-20.494, -6.281, 22.116], [-20.962, -9.515, 22.116], [-10.365, -2.912, 24.678], [-12.702, -0.89, 24.678], [-13.17, -4.124, 24.678], [-13.637, -7.359, 24.678], [-15.04, 1.131, 24.678], [-15.507, -2.103, 24.678], [-15.975, -5.337, 24.678], [-16.442, -8.572, 24.678], [-16.91, -11.806, 24.678], [-10.832, -6.146, 24.678], [-18.312, -3.316, 24.678], [-18.78, -6.55, 24.678], [-19.247, -9.784, 24.678], [-14.105, -10.593, 24.678], [-21.585, -7.763, 24.678]]}, "work_of_adhesion_is_capped": "The calculated work to part is larger than the metal's own work of cohesion, so the work of adhesion is the latter. The work to part is the interface's, and a margin of under about 0.1 J/m² doesn't settle which would break first.", "notes_on_the_results": {"warnings": ["The first layer's atoms have moved sideways against one another by 1.2 Å in rms, so that layer has turned or rearranged under the rest of the film, and the results are for that structure. In PET-MAD this placing takes 2.56 J/m² to part, against a median of 2.54 for all 16."]}, "run_times": ["search of a film's placings with PET-MAD (168 atoms): 339 s on 16 vCPUs (AMD EPYC).", "r²SCAN+rVV10 relaxation of a slab, 6 runs (60 to 168 atoms): 34 to 765 s each on 16 vCPUs (AMD EPYC, Intel Xeon)."]}